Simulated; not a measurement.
{"formula": "CdGeAs2", "space_group": "I-42d", "property": "the elastic constants, and the bulk, shear and Young's moduli, in a hybrid", "method": {"name": "small strains in a hybrid, starting from the crystal as relaxed in r²SCANh", "program": "dft", "run_in": "r²SCANh", "as_run": ["The DFT code strained the relaxed crystal in r²SCANh. Its stresses aren't corrected for its coarse k-mesh, since r²SCAN's gap is so narrow that a strain may close it."], "in_general": "The crystal is strained slightly along each independent direction, in the hybrid that relaxed it and its own magnetic order. Each cell's atoms are relaxed on a coarse k-mesh, and r²SCAN's change of stress on a fine one corrects for that, except in a magnetic or correlated insulator, or where a strain nearly closes r²SCAN's gap. The moduli are Hill's means at 0 K. The DFT code relaxes the crystal and each strained cell's atoms, and gives the stresses. Our own scripts combine them and fit the constants."}, "caution": "Some of these results are doubtful; see the notes after them.", "structure": {"cell": {"a": 5.966, "c": 11.26}, "sites": [["Cd", "4a", 0, 0, 0], ["Ge", "4b", 0, 0, 0.5], ["As", "8d", 0.2794, 0.25, 0.125]], "relaxed_in": "r²SCANh", "starting_structure": "a calculated one from the Materials Project"}, "values": {"bulk_modulus_in_GPa": 64, "shear_modulus_in_GPa": 33, "Young's_modulus_in_GPa": 84}, "notes_on_the_results": {"notes": ["The DFT code strained the relaxed crystal in r²SCANh. Its stresses aren't corrected for its coarse k-mesh, since r²SCAN's gap is so narrow that a strain may close it.", "Elastic constants in GPa (atoms relaxed under strains of about 1%, x along a and y in the plane of a and b): C₁₁ = 97.1, C₁₂ = 48.0, C₁₃ = 50.7, C₃₃ = 85.5, C₄₄ = 44.8, C₆₆ = 41.5.", "A polycrystal, by Hill's mean: bulk modulus 64.2 GPa, shear modulus 32.8 GPa, Young's modulus 84.2 GPa, Poisson's ratio 0.28."]}, "run_times": {"this_calculation": ["r²SCANh relaxation in a fixed cell for the elastic constants, 5 runs (8 atoms, 75 k-points): from 56 s (1 step) to 8.6 min (5 steps) on 16 vCPUs, summing to 26 min."]}}